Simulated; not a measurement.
{"formula": "NdPS", "space_group": "Pnma", "property": "refractive index and optical absorption", "method": {"name": "r²SCAN by independent particles, moved to HSE06's gap, without excitons, local fields, phonons or spin–orbit coupling", "program": "our DFT code"}, "notes": ["The 4f electrons of Nd are held in the core, so every transition from or to them is missing, and the real crystal can absorb light below these onsets.", "The onsets share the error of HSE06's gap. In our tests on six semiconductors with 4f electrons in the core, HSE06's gap was narrower than the measured one, mostly an edge of absorption, by 0.35 eV on average and by up to 0.6.", "Coordinates of k are in the reciprocal axes of the conventional cell.", "The remaining notes are on the crystal's structure and ground state.", "Nd is calculated as trivalent, with its 4f electrons held in the core, so their moment and levels are left out. Its PAW file is pslibrary's, regenerated with an added f projector that was set by agreement with VASP."], "caution": "Some of these results are doubtful; see the notes after them.", "values": {"refractive_index_at_long_wavelengths": 3.09, "electronic_permittivity": 9.58, "refractive_index_at_589_nm": 3.4, "refractive_index_at_589_nm_by_polarisation": {"along a": 3.47, "along b": 3.63, "along c": 3.13}, "birefringence_at_long_wavelengths": 0.158, "birefringence_at_589_nm": 0.501, "abbe_number": null, "onset_of_direct_absorption_at_1_per_μm_eV": 1.45, "onset_above_band_gap_eV": 0.69, "onset_of_direct_absorption_at_10_per_μm_eV": 2.88, "direct_absorption_at_589_nm_per_μm": 6.2, "efficiency_of_an_ideal_solar_cell_0.5_μm_thick_by_direct_absorption_percent": 13.9}, "structure": {"cell": {"a": 5.586, "b": 5.517, "c": 17.196}, "sites": [["Nd", "4c", 0.0164, 0.25, 0.148], ["Nd", "4c", 0.483, 0.25, 0.8626], ["P", "8d", 0.1949, 0.5451, 0.9972], ["S", "4c", 0.0124, 0.25, 0.3175], ["S", "4c", 0.4844, 0.25, 0.6894]], "relaxed_in": "r²SCAN", "starting_structure": "a calculated one from the Materials Project"}, "ground_state": {"method": "r²SCAN", "program": "our DFT code", "energy_above_hull_meV_per_atom": 0, "magnetic_order_without_4f_moments": "none"}, "notes_on_the_results": {"notes": ["Every transition is moved up by 0.41 eV, which makes the least direct gap 1.21 eV, as in HSE06. The band gap in HSE06 is 0.76 eV, and without phonons nothing is absorbed between the two.", "The transition across r²SCAN's least direct gap, at a point near k = (0.48, 0, 0.08), is weak: its Kane energy 2|p|²/m is 0.04 eV, as a mean over polarisations (0.00 along a, 0.11 along b and 0.00 along c). Several states lie at each end, and the Kane energy is summed over those at one end. The first transition at that point whose mean Kane energy is 1 eV or more lies 1.88 eV higher.", "Some polarisation reaches 1 per μm at 1.44 eV, and at 1.94 eV all of them do, a spread of 0.50 eV. By axis, it is first reached at 1.94 eV along a, 1.80 eV along b and 1.44 eV along c.", "Up to 8 eV, the mean ε₂, smoothed, has a peak of 12 at 5.4 eV.", "Light of 589 nm lies above the direct gap, so the index there is the real part of a complex one, which we haven't tested and which can change fast with the wavelength. The mean index rises by 0.1065 from 656 to 486 nm, for an Abbe number of 22.6, which doesn't count, since the crystal absorbs at or near those wavelengths.", "Sunlight (AM1.5G) offers 56.9 mA/cm² above the band gap of 0.76 eV, of which a film 500 nm thick on a mirror, with no reflection at its front, absorbs 32.4 by direct transitions. With only the radiative loss of a perfect absorber with that gap, a film's efficiency would be 13.9%. With so indirect a gap a real film also absorbs with a phonon's help, as silicon does, and could be far more efficient.", "The remaining notes are on the crystal's structure and ground state.", "Learned potentials relaxed some other structures of this formula and put them higher, and DFT didn't calculate them, so one may still be lower.", "In r²SCAN, a gap as narrow as this crystal's is often half the real one, or less."], "on_the_method": {"known_error": "We have no test with 4f electrons held in the core, and in our tests on 54 other crystals with direct gaps over 1.2 eV, it missed the refractive index measured below the gap by 3% on average."}}, "run_times": {"this_property": ["Our DFT code, HSE06 single point with band energies (24 atoms, 36 k-points, bands at 7 k-points): 9.4 min on 32 vCPUs (Intel Xeon).", "Our DFT code, r²SCAN single point with independent-particle optics, 2 runs (24 atoms, 80 k-points): 20 s (1 k-point for the optics, 75 empty bands) and 6.7 min (139 empty bands) on 16 vCPUs (AMD EPYC).", "Together these used 6.9 vCPU-hours."]}}